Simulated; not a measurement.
{"material": "amorphous Si₆₆Zr₁₉La₁₅ oxynitride with 59% N", "nominal_atomic_percent": {"La": 6.03, "N": 35.27, "O": 24.51, "Si": 26.54, "Zr": 7.64}, "how_its_cells_were_made": "The learned potential PET-MAD-S 1.6 cooled 6 melts of about 100 atoms (starting temperature 3700 to 4000 K) at 81 to 89 K/ps, with its pressure corrected to DFT's, to 45% of their starting temperature, and then to 300 K in a few ps. VASP, in r²SCAN+rVV10 without spin, then relaxed each glass's atoms and volume at 0 K. Springs kept the hot anions from pairing. So fast a quench leaves more disorder than a real glass has, and the composition may really crystallise or unmix.", "cell": "Number 3 of 6. One cell's values scatter about the glass's.", "atoms_in_the_cell": {"La": 6, "N": 34, "O": 24, "Si": 26, "Zr": 7}, "structure": {"method": "A learned potential's quench, last relaxed in r²SCAN+rVV10 by our DFT code.", "cubic_cell_side_angstrom": 10.829, "positions_angstrom": {"La": [[3.04, 4.65, 1.56], [4.3, 8.55, 2.89], [2.03, 2.06, 8.55], [5.46, 1.74, 10.0], [8.14, 0.1, 1.33], [10.61, 10.02, 3.99]], "N": [[2.37, 1.21, 0.11], [8.56, 8.65, 3.06], [0.01, 8.91, 10.15], [8.22, 6.35, 1.68], [2.27, 9.27, 0.75], [10.71, 3.76, 9.48], [3.88, 10.2, 6.95], [2.99, 6.69, 3.91], [4.6, 2.82, 3.26], [0.44, 8.38, 7.48], [5.39, 8.25, 7.98], [8.56, 6.56, 4.79], [6.17, 8.52, 1.4], [9.69, 10.6, 8.23], [9.45, 4.43, 2.88], [9.64, 0.81, 5.76], [2.42, 9.42, 4.69], [1.76, 6.51, 6.13], [8.87, 8.94, 5.91], [4.26, 10.06, 9.79], [6.22, 8.55, 4.74], [3.76, 1.25, 4.97], [9.19, 4.97, 7.3], [3.84, 6.86, 0.64], [8.52, 3.88, 0.28], [0.01, 7.78, 1.42], [2.85, 7.93, 8.7], [10.67, 2.3, 4.2], [0.32, 2.85, 1.42], [0.46, 2.95, 6.96], [6.43, 6.38, 9.56], [0.25, 7.72, 4.44], [1.11, 4.84, 3.56], [0.15, 10.81, 1.68]], "O": [[4.53, 5.38, 7.79], [6.72, 6.13, 6.83], [1.22, 6.04, 8.77], [8.05, 2.99, 5.09], [1.63, 10.48, 9.0], [6.79, 4.17, 2.5], [7.49, 0.65, 9.75], [3.09, 4.05, 5.24], [6.45, 1.68, 1.41], [8.87, 2.42, 8.21], [8.45, 0.9, 3.37], [5.46, 3.55, 5.97], [4.37, 0.02, 2.52], [7.3, 0.05, 6.92], [2.54, 3.96, 9.89], [4.91, 3.52, 0.71], [1.15, 5.58, 0.42], [1.46, 0.67, 6.12], [2.18, 1.57, 2.77], [8.45, 8.62, 0.36], [9.43, 6.51, 9.86], [6.49, 3.72, 8.51], [4.21, 2.62, 8.05], [9.78, 1.46, 10.45]], "Si": [[8.2, 4.67, 1.79], [1.25, 1.33, 1.41], [7.89, 8.21, 4.6], [3.73, 1.26, 3.23], [2.24, 5.36, 4.73], [9.79, 7.74, 10.82], [7.7, 7.93, 1.73], [5.7, 6.55, 8.01], [5.15, 3.86, 7.61], [1.95, 7.77, 4.78], [0.06, 3.58, 3.06], [10.03, 3.57, 7.84], [8.9, 1.05, 9.1], [2.72, 10.46, 10.46], [0.58, 9.36, 0.94], [0.24, 9.61, 8.64], [5.77, 3.02, 2.01], [8.99, 1.85, 4.52], [3.93, 9.19, 8.32], [1.71, 7.2, 7.7], [8.85, 10.46, 6.71], [4.28, 2.94, 4.97], [0.27, 1.79, 5.8], [2.89, 10.73, 5.69], [10.01, 3.05, 0.1], [1.18, 4.8, 9.82]], "Zr": [[7.8, 4.88, 5.73], [10.03, 6.51, 3.01], [10.12, 7.16, 6.19], [2.1, 7.37, 10.65], [8.01, 5.13, 9.36], [5.34, 7.9, 10.52], [5.88, 9.56, 6.4]]}}, "density": {"method": "The volume that VASP's r²SCAN+rVV10 gave after the learned potential's quench.", "known_error": "It was 4% from the measured density (root mean square) in 45 oxide glasses and dense films.", "g_per_cm3": 4.0}, "thermal_conductivity": {"method": "Calculated by the harmonic theory of Allen and Feldman, in r²SCAN+rVV10 without spin, by our plane-wave PAW DFT code. That relaxed the cell's atoms again at its volume, to 0.003 eV/Å, and found its force constants by perturbation theory, at 500 eV and Γ. They were interpolated to 4×4×4 wavevectors, with the long-ranged forces of the Born charges. A mode's diffusivity sums its couplings to the others by the heat flux, and we gave that sum's delta function a Gaussian's standard deviation of 1.5 meV, which is four spacings of the lower half of the modes. The modes have Bose–Einstein statistics, and the structure is frozen at every temperature. Anharmonicity, the long free paths of sound waves, any electrons' heat and a film's interfaces are left out.", "known_error": "It usually reads low, and it failed its check on films. For about 55 bulk oxide glasses at room temperature, it gave a median 0.8 of the measured value, and 0.65 to 1.1 for eight in ten. About a quarter of those were measured as diffusivities, which we multiplied by our own heat capacities. For 19 oxide and nitride films the median was 0.8 too, but that range was 0.5 to 1.6, and it predicted the changes between one laboratory's films no better than assuming none. In–Zn and In–Ga–Zn oxides read 0.45 to 0.75, and no oxide of Hf or Zr could be checked. Other temperatures are nearly unchecked, and the cold values can be much lower still, as Si₃N₄'s was at 100 K.", "at_300_k_w_per_m_k": 0.778, "along_x_y_and_z_at_300_k_w_per_m_k": [0.705, 0.85, 0.78], "by_temperature_w_per_m_k": {"100 K": 0.346, "150 K": 0.502, "200 K": 0.62, "250 K": 0.71, "300 K": 0.778, "400 K": 0.871, "500 K": 0.929, "600 K": 0.965}}, "dielectric_response": {"method": "Perturbation theory in r²SCAN+rVV10 by our DFT code, on a shifted 2×2×2 mesh, with the ions' part from the harmonic modes at Γ. One soft mode can dominate that part in a cell.", "known_error": "These weren't themselves checked against measurements. In 356 oxide cells both constants were a median 2% above those of a method in VASP, whose static constant erred by about 25% against measured oxides. That one was 1.6 to 1.8 times too high for five of nine films with much La or Zr, and only 0.4 to 0.6 of the four highest measured constants, those of Nb₂O₅, SrTa₂O₆, LaLuO₃ and a bismuth borate.", "electronic_dielectric_constant": 4.16, "static_dielectric_constant": 12.9, "mean_born_charges_e": {"La": 4.1, "N": -2.58, "O": -2.16, "Si": 3.26, "Zr": 4.32}}, "run_times": ["r²SCAN+rVV10 relaxation, perturbation theory with a field and Allen–Feldman sums in our DFT code (97 atoms): 475 s on 16 vCPUs (AMD EPYC)."]}